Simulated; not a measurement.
{"formula": "La2CuPtO6", "space_group": "P2_1/c", "property": "relaxed structure and formation energy", "method": {"name": "r²SCAN", "program": "dft", "known_error": "On oxides and halides in our tests, it missed measured formation enthalpies by 0.07 eV per atom and volumes by 1% on average. Its competing phases and elements may have used any of our builds. Put on one zero, their energies agreed within 0.13 meV per atom in nine of ten, but about one magnetic run in fifty ended in another state."}, "notes": ["A learned potential took the relaxation's first steps, and DFT finished it. No distortion of lower symmetry was looked for, except any that an order of spins or orbitals brings, so the crystal may be unstable against one.", "The values with spin–orbit coupling rest on a further run, with no atom moved and the spins started along c. All the others leave it out.", "The hull is built from a list of measured and predicted phases of these elements, in the same method. Most of those were relaxed by a learned potential and then loosely by DFT, which in a few left the potential's cell as it was.", "In our tests the cohesive energies of 22 transition metals missed by 0.4 eV per atom on average, and a compound carries its elements' errors in proportion.", "A label such as O1 counts that element's sites, in the structure's order.", "The formation energy is relative to double hcp La, fcc Cu, fcc Pt and O₂ molecules.", "r²SCAN binds monovalent Cu in oxides too weakly against divalent Cu and the metal, by about 0.1 eV for each Cu atom in our test against measurement. So it makes Cu₂O unstable against CuO and Cu, though the real one is stable.", "r²SCAN can choose the wrong magnetic order, or give one to a crystal that really has none."], "caution": "Some of these results are doubtful; see the notes after them.", "structure": {"cell": {"a": 5.624, "b": 5.861, "c": 9.457, "beta": 125.99}, "sites": [["La", "4e", 0.2634, 0.0595, 0.7499], ["Cu", "2a", 0, 0, 0], ["Pt", "2d", 0.5, 0, 0.5], ["O", "4e", 0.1533, 0.0263, 0.2449], ["O", "4e", 0.2514, 0.6966, 0.0449], ["O", "4e", 0.3532, 0.2108, 0.046]], "relaxed_in": "r²SCAN", "before_relaxation": {"source": "a calculated one from the Alexandria database", "space_group": "P2_1/c", "cell": {"a": 5.622, "b": 5.991, "c": 9.521, "beta": 125.92}, "sites": [["La", "4e", 0.2673, 0.0693, 0.7498], ["Cu", "2a", 0, 0, 0], ["Pt", "2d", 0.5, 0, 0.5], ["O", "4e", 0.1458, 0.0321, 0.2449], ["O", "4e", 0.2464, 0.6898, 0.0474], ["O", "4e", 0.3651, 0.2071, 0.0494]]}}, "values": {"formation_energy_eV_per_atom": -2.259, "energy_above_hull_meV_per_atom": 8, "cohesive_energy_eV_per_atom": 5.71, "band_gap_eV": 0.37, "gap_is_direct": false, "least_direct_gap_eV": 0.49, "density_g_per_cm3": 8.33, "volume_Å3_per_atom": 12.61, "magnetic_order": "ferromagnetic", "kind_of_order_is_decided_in_this_method": true, "net_moment_μB_per_formula_unit": 1.0, "formation_energy_with_spin_orbit_eV_per_atom": -2.269, "band_gap_with_spin_orbit_eV": 0.39, "dimensions_of_bonding": 3, "is_polar": false, "nearest_neighbours_Å": {"Cu–O": 1.95, "Pt–O": 2.03, "La–O": 2.42}, "neighbours": {"La": "8 O at 2.42 to 2.70 Å [1 more O at 3.29 Å]", "Cu": "6 O (2 at 1.95, 2 at 2.15 and 2 at 2.16 Å) [CuO₆ octahedron, uneven bonds]", "Pt": "6 O (2 at 2.03 and 4 at 2.04 Å) [PtO₆ octahedron]", "O1": "1 Cu at 1.95 Å, 1 Pt at 2.03 Å (Cu–O–Pt 149°) and 2 La at 2.43 and 2.50 Å", "O2": "1 Pt at 2.04 Å, 1 Cu at 2.15 Å (Pt–O–Cu 151°) and 3 La (1 at 2.42, 1 at 2.65 and 1 at 2.70 Å)", "O3": "1 Pt at 2.04 Å, 1 Cu at 2.16 Å (Pt–O–Cu 151°) and 3 La (1 at 2.45, 1 at 2.63 and 1 at 2.69 Å)"}, "shortest_distances_of_other_pairs_Å": {"La–Pt": 3.21, "La–Cu": 3.21, "Cu–Pt": 3.83, "La–La": 3.89}, "lowest_mixture_of_other_formulas": [{"formula": "LaCu2O4", "space_group": "C2/c", "share_of_atoms": 0.35, "formation_energy_eV_per_atom": -1.852, "structure_is_from": "the Materials Project"}, {"formula": "La5Pt2O12", "space_group": "C2/m", "share_of_atoms": 0.317, "formation_energy_eV_per_atom": -2.721, "structure_is_from": "Alexandria"}, {"formula": "La2Pt2O5", "space_group": "P4_2/m", "share_of_atoms": 0.171, "formation_energy_eV_per_atom": -2.38, "structure_is_by_analogy": true}, {"formula": "La3Pt3O11", "space_group": "Pn-3", "share_of_atoms": 0.162, "formation_energy_eV_per_atom": -2.091, "structure_is_from": "the Materials Project"}], "energy_above_that_mixture_meV_per_atom": -3}, "notes_on_the_results": {"notes": ["In a separate calculation of its elastic constants at 0 K, a strain lowered the structure's energy, so it came out mechanically unstable. These values are for it undistorted.", "Through its 8 O, La shares faces with 1 Cu and 1 Pt, edges with 4 La, 2 Cu and 2 Pt, and corners with 6 La, 1 Cu and 1 Pt. Through its 6 O, Cu shares faces with 2 La, edges with 4 La, and corners with 2 La and 6 Pt. Through its 6 O, Pt shares faces with 2 La, edges with 4 La, and corners with 2 La and 6 Cu.", "The crystal lies 8 meV per atom above another structure of this formula, one built by analogy with a form of La₂CuSnO₆, in space group P2_1/m. That structure has a formation energy of −2.267 eV per atom and 12.6 Å³ per atom, and is listed with 40 atoms in its primitive cell. On its own mesh of k-points, that structure's gap is 0.8 eV in r²SCAN (a full calculation may find another magnetic order, and a gap that differs by about 1 eV).", "The band gap is indirect, from the zone-boundary point k = (0.5, 0, −0.5) to the zone-boundary point k = (0.5, 0.5, −0.5). Both edges of the gap belong to the minority spin. The least direct gap within one spin lies at the zone-boundary point k = (0.5, 0.5, −0.5). Here k is in the reciprocal axes of the conventional cell.", "Without a U, the gap in r²SCAN of a compound with moments on an open d shell can be several times too narrow."]}, "run_times": {"relaxation_and_ground_state": ["The learned potential PET-MAD, first guess at the structure, which DFT may not use (20 atoms): 18 s on 4 vCPUs (AMD EPYC).", "r²SCAN single point, 2 runs (20 atoms): 17 s (72 k-points, light settings) and 20 s (36 k-points, spin-polarised) on 4 vCPUs (AMD EPYC).", "r²SCAN single point, 17 runs (spin-polarised): from 6 s (20 atoms, 72 k-points, light settings) to 71 s (80 atoms, 24 k-points, light settings) on 16 vCPUs (AMD EPYC), summing to 6.0 min.", "r²SCAN relaxation (20 atoms, 72 k-points, spin-polarised, 6 steps): 24 s on 16 vCPUs (AMD EPYC).", "r²SCAN single point with band energies, 4 runs (20 atoms, spin-polarised): from 11 s (54 k-points, bands at 18 k-points) to 40 s (192 k-points, bands at 164 k-points) on 16 vCPUs (AMD EPYC), summing to 1.8 min.", "r²SCAN+SOC single point with band energies (20 atoms, 54 k-points, bands at 18 k-points): 36 s on 16 vCPUs (AMD EPYC).", "Together these used 2.4 vCPU-hours."]}}